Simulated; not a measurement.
{"formula": "FeF6", "space_group": "C2/c", "property": "effective masses", "method": {"name": "r²SCAN+U+rVV10 without spin–orbit coupling or phonons, as the bare bands' conductivity masses, averaged over each edge's carriers at 300 K", "program": "The DFT code and BoltzTraP2 26.3.1"}, "notes": ["A carrier's mass is the harmonic mean over directions.", "The distance to the next band is the least at one k-point, among the states within 0.1 eV of the edge.", "A density-of-states mass is that of one band with both spins which would hold as many carriers.", "The moments are held in their order, which a real crystal may have lost at 300 K. Another order, even of nearly the same energy, can halve or double a heavy mass.", "Values are capped at 50 mₑ. A heavier mass is only rough, and the interpolation's noise can make it far too light.", "These masses can depend strongly on the U, and with the same U two codes differed by a quarter in one of our tests. Real carriers in such a crystal may hop as small polarons, which are left out.", "The remaining notes are on the crystal's structure and ground state.", "In our tests on five chlorides and bromides, the gap in r²SCAN with a U was up to 1.5 eV too narrow. We have tested no fluoride, whose gap may be several eV too narrow.", "r²SCAN+U+rVV10 can choose the wrong magnetic order, or give one to a crystal that really has none."], "caution": "Some of these results are doubtful; see the notes after them.", "structure": {"cell": {"a": 2.997, "b": 9.318, "c": 13.974, "beta": 102.87}, "sites": [["Fe", "4c", 0.25, 0.25, 0], ["F", "8f", 0.0478, 0.0457, 0.7033], ["F", "8f", 0.2382, 0.372, 0.4635], ["F", "8f", 0.1286, 0.3248, 0.8855]], "relaxed_in": "r²SCAN+U+rVV10 (U = 2.5 eV on Fe)", "starting_structure": "a calculated one from the Materials Project"}, "values": {"electron_mass_mₑ": 7.4, "electron_masses_by_direction_mₑ": {"along a": 3.3, "normal to the ab plane": 15, "along b": 24}, "electron_density_of_states_mass_mₑ": 4.3, "effective_density_of_conduction_states_at_300_K_per_cm3": 2.2e+20, "conduction_bottom_at": "Γ", "distance_to_the_next_conduction_band_of_its_spin_eV": 0.0, "distance_to_the_conduction_bottom_of_the_other_spin_eV": 1.15, "hole_mass_mₑ": 40, "hole_masses_by_direction_mₑ": {"along b": 25, "along c": 39, "normal to the bc plane": "over 50"}, "hole_density_of_states_mass_mₑ": 21, "effective_density_of_valence_states_at_300_K_per_cm3": 2.5e+21, "valence_top_at": "Γ", "distance_to_the_next_valence_band_of_its_spin_eV": 0.0, "distance_to_the_valence_top_of_the_other_spin_eV": 0.01}, "ground_state": {"method": "r²SCAN+U+rVV10", "program": "dft", "energy_above_hull_meV_per_atom": 59, "magnetic_order": "ferromagnetic", "kind_of_order_is_decided_in_this_method": false}, "notes_on_the_results": {"notes": ["Holes, whose edge lies at Γ: 25.2 mₑ along b, 38.6 along c and 110 normal to the bc plane, with a harmonic mean of 40.2. Their density-of-states mass, that of one band with both spins which would hold as many carriers as all their valleys do, is 21.3 mₑ. At the edge's own wavevector, the next band of its spin lies 0.08 eV lower. Among the states within 0.1 eV of the edge, that vertical distance falls to zero. The other spin's edge lies about 0.01 eV lower.", "The gap of these bands, 1.23 eV, is well under HSE06's, 2.93, but HSE06 can overstate the gaps of such compounds, so either may be the nearer.", "The remaining notes are on the crystal's structure and ground state.", "The magnetic order is undecided, since the lowest states are too close to rank with confidence."], "on_the_method": {"known_error": "We have no test on magnets or on bands as narrow as its electrons' and holes', whose masses depend strongly on the functional and the U, and whose real carriers often hop as small polarons."}}, "run_times": {"this_property": ["r²SCAN+U+rVV10 single point with band energies, 5 runs (14 atoms, 216 k-points, spin-polarised): from 11 s (bands at 5 k-points) to 37 s (bands at 145 k-points) on 16 vCPUs, summing to 2.0 min.", "BoltzTraP2, band interpolation and Boltzmann transport (14 atoms, 12 bands, 211 irreducible k-points): 10 s on 4 vCPUs (AMD EPYC).", "Together these used 33 vCPU-minutes."]}}